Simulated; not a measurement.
{"formula": "NiFe2O4", "space_group": "Imma", "property": "the electronic and static permittivities, Born charges and optical vibrations at Γ", "method": {"name": "the dielectric response, starting from the crystal as relaxed in r²SCANh", "program": "our DFT code", "run_in": "r²SCAN, with HSE06's ε∞", "as_run": ["A magnet's response isn't set up here in r²SCANh, so the crystal was relaxed again in r²SCAN. Its cell is then 0.2% smaller, and its gap on the k-mesh is 0.68 eV."], "in_general": "Perturbation theory gives the electronic permittivity and, except in most magnets, the Born charges. Where it can't take the ground state's functional, another stands in. Harmonic vibrations give the ions' part. Against measurements, r²SCAN's electronic permittivity was typically 5% off (HSE06's 2%), at worst 31% high or 66% low, and the top frequency 3%. Across 120 crystals, r²SCAN's static permittivity was typically 4% off below 20, and 21% above. Our DFT code gives the electrons' response and force constants. A repeat uses VASP. Our own scripts take slopes where runs give only forces or Berry phases, impose symmetry and sum rules, find the modes, and apply Gonze and Lee's formulas.", "caveats": ["Our DFT code calculated the vibrations at Γ and the Born charges in r²SCAN, from the forces and the Berry phases with atoms moved, for the relaxed crystal, in its magnetic order. Perturbation theory here doesn't take that functional with spin, so the electronic permittivity is HSE06's, on the same structure. In our tests HSE06's electronic permittivity was 5% below the measured one in MnO, and 7 to 25% below PBEsol+U's in four oxides.", "The real crystal is a cubic inverse spinel, with Ni and Fe mixed on the octahedral sites. This is an ordered model of it, in Imma, whose a and b axes lie at 45° to the cube's."]}, "notes": ["Our DFT code calculated the vibrations at Γ and the Born charges in r²SCAN, from the forces and the Berry phases with atoms moved, for the relaxed crystal, in its magnetic order. Perturbation theory here doesn't take that functional with spin, so the electronic permittivity is HSE06's, on the same structure. In our tests HSE06's electronic permittivity was 5% below the measured one in MnO, and 7 to 25% below PBEsol+U's in four oxides."], "structure": {"cell": {"a": 5.895, "b": 5.878, "c": 8.275}, "sites": [["Ni", "4a", 0, 0, 0], ["Fe", "4c", 0.25, 0.25, 0.25], ["Fe", "4e", 0, 0.25, 0.6214], ["O", "8h", 0, 0.0143, 0.2484], ["O", "8i", 0.2411, 0.25, 0.0091]], "relaxed_in": "r²SCANh", "starting_structure": "a calculated one from the Materials Project"}, "values": {"electronic_permittivity": "5.38 (in HSE06, on the structure from r²SCAN)", "static_permittivity": 15.6, "refractive_index": "2.319 (in HSE06, on the structure from r²SCAN)", "birefringence": "0.056 (in HSE06, on the structure from r²SCAN)", "lowest_optical_vibration_at_Γ_in_cm⁻¹": "137 (in r²SCAN)", "highest_vibration_at_Γ_without_the_longitudinal_shift_in_cm⁻¹": "674 (in r²SCAN)", "highest_vibration_at_Γ_with_the_longitudinal_shift_in_cm⁻¹": 704}, "notes_on_the_results": {"notes": ["A magnet's response isn't set up here in r²SCANh, so the crystal was relaxed again in r²SCAN. Its cell is then 0.2% smaller, and its gap on the k-mesh is 0.68 eV.", "Electronic permittivity ε∞, with the ions held: 5.48 along a, 5.22 along b and 5.44 along c, with a mean of 5.38. Well below the gap and above the vibrations, the mean gives a refractive index of 2.319, and the birefringence is 0.056.", "Born charges in e, as means over directions: Ni +1.64 (principal values +1.24, +1.82 and +1.86), Fe1 +4.20 (principal values +3.63, +4.38 and +4.58), Fe2 +3.22, O1 −2.36 (principal values −3.17, −2.21 and −1.69), O2 −2.17 (principal values −3.15, −1.86 and −1.50).", "Static permittivity, with the ions free and the cell held: 19.9 along a, 12.8 along b and 14.0 along c, with a mean of 15.6. Of the 10.2 that the ions add to the mean, 2.45 comes from the vibration at 310 cm⁻¹ (kinetic energy 70% O and 20% Ni), 1.47 from that at 365 cm⁻¹ (69% O, 16% Fe and 14% Ni) and 1.20 from that at 364 cm⁻¹ (72% O and 23% Ni). The lowest vibration that adds 0.1 or more is at 140 cm⁻¹ (69% Fe and 25% Ni), and adds 0.84. The polar vibrations' mean frequency, weighted by what each adds and taken over inverse squares, is 254 cm⁻¹.", "Optical vibrations at Γ, without the longitudinal shift, run from 137 to 674 cm⁻¹, and number 39. The lowest one's kinetic energy is 84% Fe and 11% Ni, and the highest one's 100% O. With the field that a long polar wave brings, the highest frequency in any direction is 704 cm⁻¹, and that vibration's kinetic energy is 79% O and 19% Fe.", "For comparison, the crystal was relaxed again and calculated wholly in PBEsol, with a U of 3.5 eV on Fe and 6.2 eV on Ni. Its volume there is 1.3% larger. That gives a mean electronic permittivity of 6.88 and a static one of 15.7, with the lowest vibration at 139 cm⁻¹."]}, "run_times": {"this_calculation": ["Our DFT code, r²SCAN relaxation (14 atoms, 5×5×5 k-mesh, spin-polarised, 5 steps): 25 s on 16 vCPUs (AMD EPYC).", "Our DFT code, r²SCAN single point, 2 runs (14 atoms, spin-polarised): 17 s (300 k-points) and 32 s (384 k-points) on 16 vCPUs.", "Our DFT code, r²SCAN single point with band energies, 2 runs (14 atoms, 300 k-points, spin-polarised): 14 s (bands at 16 k-points) and 39 s (bands at 153 k-points) on 16 vCPUs.", "Our DFT code, r²SCAN finite-difference Γ-point phonons with their ground state (14 atoms, 180 k-points, spin-polarised): 3.9 min on 16 vCPUs (AMD EPYC).", "Our DFT code, r²SCAN single point with Berry-phase polarisation, 16 runs (14 atoms, 7×7×7 k-mesh, spin-polarised): 32 s to 4.0 min each on 16 vCPUs, summing to 27 min.", "Our DFT code, HSE06 single point (14 atoms, 4×4×4 k-mesh, spin-polarised): 69 s on 16 vCPUs (AMD EPYC).", "Our DFT code, HSE06 DFPT permittivity and Born charges with their ground state (14 atoms, 4×4×4 k-mesh, spin-polarised): 10 min on 32 vCPUs (AMD EPYC).", "Our DFT code, PBEsol+U single point, 2 runs (14 atoms, spin-polarised): 8 s (4×4×4 k-mesh) and 20 s (300 k-points) on 4 vCPUs (AMD EPYC).", "Our DFT code, PBEsol+U relaxation (14 atoms, 4×4×4 k-mesh, spin-polarised, 5 steps): 30 s on 4 vCPUs (AMD EPYC).", "Our DFT code, PBEsol+U single point with band energies (14 atoms, 300 k-points, bands at 93 k-points, spin-polarised): 11 s on 16 vCPUs (AMD EPYC).", "Our DFT code, PBEsol+U single point with band energies (14 atoms, 300 k-points, bands at 4 k-points, spin-polarised): 22 s on 4 vCPUs (AMD EPYC).", "Our DFT code, PBEsol+U DFPT Γ-point phonons, permittivity and Born charges with their ground state (14 atoms, 5×5×5 k-mesh, 6×6×6 k-mesh for the field's response in a reduced basis, spin-polarised): 8.4 min on 16 vCPUs (Intel Xeon).", "Together these used 17 vCPU-hours."]}}